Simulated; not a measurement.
{"formula": "Ni2AgGa", "space_group": "P4/mmm", "property": "electric field gradients and quadrupole couplings", "method": {"name": "r²SCAN", "program": "our DFT code", "known_error": "In our tests on 74 crystals, 83 quadrupole couplings of various elements lay typically 10% from the measured ones, and within 25% four times in five, though small ones can be far off."}, "notes": ["The gradients are for atoms at rest. Vzz is the tensor's principal value of largest size. A coupling is the size of eQVzz/h, for the isotope's tabulated quadrupole moment Q (Stone, IAEA, INDC(NDS)-0833, 2021).", "The gradient at Ni is less sure than the known error says. In our repeats of gradients over 0.3 × 10²¹ V/m² that passed our other checks, our DFT code's and VASP's sizes differed by over a quarter at 17 of 48 sites of Ni and 12 of 44 of Ir, against 4% of all others."], "caution": "Some of these results are doubtful; see the notes after them.", "structure": {"cell": {"a": 3.847, "c": 3.462}, "sites": [["Ni", "2e", 0, 0.5, 0.5], ["Ag", "1a", 0, 0, 0], ["Ga", "1c", 0.5, 0.5, 0]], "relaxed_in": "r²SCAN", "starting_structure": "a calculated one from the Alexandria database"}, "values": {"sites": {"Ni": {"Vzz_1e21_V_per_m2": -4.31, "asymmetry": 0.31, "isotope": "61Ni", "quadrupole_coupling_size_MHz": 16.9, "highest_NQR_line_MHz": 8.58}, "Ag": {"Vzz_1e21_V_per_m2": -6.03, "asymmetry": 0.0}, "Ga": {"Vzz_1e21_V_per_m2": -0.49, "asymmetry": 0.0, "Vzz_axis": "along c", "isotope": "69Ga", "quadrupole_coupling_size_MHz": 2.05, "highest_NQR_line_MHz": 1.02}}}, "ground_state": {"method": "r²SCAN", "program": "our DFT code", "energy_above_hull_meV_per_atom": 198, "magnetic_order": "none"}, "notes_on_the_results": {"notes": ["By Löwdin's projections, Ga's p orbital along the axis of Vzz holds 0.82 electrons, and the two across it 0.87 each on average. These counts move charge from anions to cations, so they compare only between sites with like neighbours, and to about 0.03 electron. In our tests an imbalance of under 0.2 electron followed the gradient poorly.", "At Ni and Ag, a coarser mesh of k-points may change the gradient by up to a quarter, or by 0.04 × 10²¹ V/m² where it is small."]}, "run_times": {"this_property": ["Our DFT code, r²SCAN single point with electric field gradients (4 atoms, 19,404 k-points): 27 s on 16 vCPUs (Intel Xeon).", "Our DFT code, r²SCAN single point with electric field gradients (4 atoms, 7,650 k-points): 49 s on 4 vCPUs (Intel Xeon).", "Our DFT code, r²SCAN single point (4 atoms, 4,056 k-points): 33 s on 4 vCPUs (Intel Xeon).", "Together these used 13 vCPU-minutes."]}}